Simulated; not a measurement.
{"material": "anatase TiO₂ with 2 Gd for Ti and 1 O vacancy in 12 formula units, in the lowest arrangement found, stress-free", "wanted": "its permittivity, soft modes and gap, as a capacitor's dielectric", "series": ["anatase TiO₂ with 2 M for Ti and 1 O vacancy in 12 formula units, in the lowest arrangement found, stress-free: M changes", "anatase TiO₂ with n times 2 Gd for Ti and 1 O vacancy, in the lowest arrangement found, stress-free: the share changes"], "method": "Plane-wave PAW DFT in VASP 6.6.1 (a patched build, r10 and r13), at 0 K and without spin, in a neutral periodic cell, Ti₁₀Gd₂O₂₃. It has a cutoff of 600 eV, mostly the GW potentials, a correction for Pulay stress, and 16 k-points, moved a quarter of a step off Γ. The 4f shell of Gd is held in the core. The learned potential PET-MAD relaxed all 76 distinct arrangements of the added and missing atoms. It then searched for distortions from 222 shaken starts, and PBEsol relaxed its lowest 4 minima and went on from the lowest. The arrangements had two searches, of which the second and longer favoured symmetric ones, and replaced the first only if PBEsol put it 3 meV per formula unit lower. Each functional relaxed the atoms and the lattice itself, and went on downhill wherever a vibration at Γ was unstable, alone or with a strain, whose stiffness was taken from the learned potential. So only distortions with this cell's period were tried. PBEsol had put another form of the anatase cell, with 2.2% less volume, within 15 meV per formula unit of its own, so r²SCAN+rVV10 and the LDA then relaxed it too. Since the functionals then had different forms of the anatase cell, r²SCAN+rVV10, PBEsol and the LDA each relaxed another functional's form too. That gave no minimum of this phase over 0.5 meV per formula unit below the one that each functional already had, which may be such a form itself. Each functional's values are for the lowest minimum of this phase that it reached, to within 0.5 meV per formula unit, and any force constants that it takes from PBEsol are for PBEsol's own relaxation of that form or of its start. Force constants are by central differences: along all 102 directions in PBEsol, and along the soft and polar ones (18 in r²SCAN+rVV10 and 18 in the LDA) in the others, with PBEsol's between the rest. Optical permittivities and Born charges are by perturbation theory, which VASP doesn't have for meta-GGAs. So each permittivity that is labelled r²SCAN+rVV10 has that functional's structure and forces, but PBEsol's optical part and Born charges on that structure. For fields of 1 MV/cm, the atoms are relaxed at fixed strain under the field's forces on their zero-field Born charges, with the symmetry that the field leaves. Gaps are on a finer mesh through Γ. A hybrid's is for the r²SCAN+rVV10 structure, as PBEsol's gap there plus the hybrid's change from it on a coarse mesh. The dielectric-dependent hybrid is PBE0 with its share of exact exchange set to 1 over PBEsol's mean optical permittivity there.", "definitions": "Permittivities are relative and at fixed strain, for one domain with classical ions at 0 K, and have no part from moving walls, hopping defects or carriers. a, b and c are the conventional axes of the ideal anatase structure, as this cell deforms them. Where it shears them, values along a, b and c are along the three perpendicular directions that lie nearest to them. A mean is a third of the trace. A numerical range is for every force constant being 0.1 eV/Å² stiffer or softer, and a permittivity is given as over a value where a direction that carries a dipole is too flat to resolve. The permittivity between two fields is the change in electric displacement over the change in field, each applied to the relaxed cell. An axis's soft mode is the lowest transverse vibration that gives at least a tenth of the ions' permittivity along it, or else the one that gives most. Where several give about a tenth, a slight change in the forces can change which that is. A negative frequency is an imaginary one. A polar distortion is one that allows a polarisation which the ions on their ideal sites wouldn't, and may be only a dopant's off-centring. Shifts are from the nearest ideal sites, less the anions' mean shift. Their polarisation has no part from the electrons, and includes that of the atoms that move around a dopant or vacancy, which isn't ferroelectricity. Space groups hold within 0.012 Å, and coordinations are Hoppe's effective ones. A cell's framework is the bonds of the cations on Ti's sites, up to 1.3 times each one's mean length. The cell counts as its phase while it keeps most of the ideal framework's bonds, gains few others, and keeps roughly its shape, so it may be tilted, distorted, or rebuilt around a dopant.", "known_errors": ["Against measurements, where the first method is judged by marks that were set beforehand. In these checks alone, a cell with any polar distortion counts as having a 1/ε of 0, since none of the measured crystals is ferroelectric.", "1/ε of rutile, anatase, SnO₂ and GeO₂ at room temperature, in r²SCAN+rVV10, PBEsol and the LDA: 7 values are off by a mean 27%, 31% and 21%, or with signs −23%, −31% and −19% (mark 20%). That misses.", "1/ε of rutile, titanates and BaZrO₃ under 50 K, in r²SCAN+rVV10, PBEsol and the LDA: 6 values are off by a mean 32%, 49% and 31%, or with signs −27%, −49% and −2.7% (mark 20%). That misses.", "1/ε between undoped oxides or their axes, in r²SCAN+rVV10, PBEsol and the LDA: 20 changes are off by 23%, 24% and 26% of their mean size (mark 50%); the sign is right in 20, 20 and 20 of 20 (mark 80%). That passes. Scored again afterwards, with each polar cell's own permittivity: 20 changes are off by 24%, 26% and 26% of their mean size; the sign is right in 20, 19 and 20 of 20.", "1/ε with doping or alloying, in rutile, perovskites and MgO, where Al in rutile has only a sign, in r²SCAN+rVV10, PBEsol and the LDA: 7 changes are off by 132%, 122% and 136% of their mean size (mark 50%); the sign is right in 8, 5 and 7 of 10 (mark 80%). That misses. Scored again afterwards, with each polar cell's own permittivity: 7 changes are off by 62%, 72% and 63% of their mean size; the sign is right in 8, 6 and 7 of 10.", "SrTiO₃'s permittivity between ±1 MV/cm at room temperature, from a fit that is probably extrapolated, and which of two directions in rutile a field lowers more, in r²SCAN+rVV10, PBEsol and the LDA: 1 value is off by 39%, 54% and 17%, or with signs 39%, 54% and 17% (mark 30%); the sign is right in 1, 1 and 1 of 1 (mark 100%). That misses.", "Undoped oxides' soft modes at room temperature, in r²SCAN+rVV10, PBEsol and the LDA: 11 values are off by a mean 17%, 27% and 15%, or with signs −14%, −27% and −9% (mark 15%). That misses.", "Undoped oxides' lattice constants at room temperature, in r²SCAN+rVV10, PBEsol and the LDA: 12 values are off by a mean 0.2%, 0.3% and 1.2%, or with signs −0.2%, −0.3% and −1.2% (mark 0.5%). That passes.", "Undoped oxides' optical permittivity, which for the first method is PBEsol's on its structure, in r²SCAN+rVV10, PBEsol and the LDA: 7 values are off by a mean 15%, 16% and 15%, or with signs 15%, 16% and 15% (mark 10%). That misses.", "Undoped oxides' gaps, mostly optical ones, in HSE06, the dielectric-dependent hybrid, r²SCAN+rVV10, PBEsol and the LDA: 18 values are off by a mean 8%, 6%, 29%, 42% and 40%, or with signs −2.6%, 3.0%, −29%, −42% and −40% (mark 10%); 11 changes are off by 38%, 20%, 38%, 48% and 43% of their mean size (mark 50%); the sign is right in 10, 11, 10, 9 and 10 of 11 (mark 80%). That passes.", "A ferroelectric cell's permittivity is that of one frozen domain. So a dopant or strain that makes it more polar can lower it here, and yet raise it at room temperature, by bringing the Curie point nearer. No such permittivity has a check against measurements.", "A finer k-mesh moved a soft mode's force constant by up to 0.1 eV/Å² in rutile, anatase and SrTiO₃, which is about 3% of a permittivity of 100, and 30% of one of 1,000. Equivalent axes can differ by as much. Four cases were repeated whole on finer meshes, which moved their gaps by under 1%.", "In the first 63 repeats in Quantum ESPRESSO, with other potentials, PBEsol's 1/ε differed by a median 3%. Soft crystals differed more: KTaO₃'s permittivity was about 330 here and 2,500 there, and BaO's 109 and 75.", "A doped cell is one arrangement, and not an average over them. So the arrangement, and the cell's shape, can decide the sign of a change, and of a trend with the share.", "The learned potential slightly favours polar forms. Of the first 135 cells that were searched again from another seed, two ended lower, by 1 and 4 meV per formula unit. "], "doubts": ["Some of these results are doubtful; see the notes after them."], "static_permittivity_along_a_b_c": {"r²SCAN+rVV10": [31.8, 25.8, 30.9], "PBEsol": [33.9, 26.5, 30.9]}, "mean_static_permittivity": {"r²SCAN+rVV10": 29.5, "PBEsol": 30.4}, "principal_static_permittivities": {"r²SCAN+rVV10": [24.5, 26.9, 37.1], "PBEsol": [25.0, 27.4, 38.8]}, "optical_permittivity_along_a_b_c": {"PBEsol on the r²SCAN+rVV10 structure": [5.74, 5.98, 6.02], "PBEsol": [5.74, 5.97, 6.02]}, "along each form's most polarisable axis (a in r²SCAN+rVV10 and PBEsol, by PBEsol's values; a in the LDA)": {"static_permittivity's_numerical_range": {"r²SCAN+rVV10": [31.2, 32.5], "PBEsol": [33.1, 34.8]}, "permittivity_between_fields_of_±1_MV_per_cm": {"r²SCAN+rVV10": 31.6, "PBEsol": 33.7}, "energy_stored_in_each_field_J_per_cm3": {"r²SCAN+rVV10": [1.38, 1.32], "PBEsol": [1.48, 1.41]}}, "soft_mode_along_a_b_c_per_cm": {"r²SCAN+rVV10": [127, 228, 304], "PBEsol": [123, 187, 296]}, "its_share_of_the_ions'_permittivity": {"r²SCAN+rVV10": [0.11, 0.08, 0.09], "PBEsol": [0.12, 0.07, 0.1]}, "the_cell's_lowest_and_highest_optical_vibration_per_cm": {"PBEsol": [72, 870]}, "gap_eV": {"r²SCAN+rVV10": 3.0, "PBEsol": 2.63, "HSE06": 4.23, "dielectric-dependent hybrid": 4.2}, "dielectric-dependent_hybrid's_share_of_exact_exchange": 0.169, "space_group": {"r²SCAN+rVV10": "P1, whose arrangement is itself polar", "PBEsol": "P1, whose arrangement is itself polar", "LDA": "P1, whose arrangement is itself polar"}, "a_b_c_A": {"r²SCAN+rVV10": [3.626, 3.601, 10.785], "PBEsol": [3.627, 3.607, 10.736]}, "angles_deg": {"r²SCAN+rVV10": [89.9, 103.0, 85.7], "PBEsol": [89.8, 102.8, 85.7]}, "volume_per_formula_unit_A3": {"r²SCAN+rVV10": 34.2, "PBEsol": 34.14}, "what_explains_them_in_r²SCAN+rVV10": {"by_element": {"Ti": {"mean_bond_A": 1.915, "shortest_bond_A": 1.798, "coordination": 5.1, "largest_shift_A": 0.67, "mean_PBEsol_born_charge_along_a_b_c_e": [5.23, 5.59, 5.59]}, "Gd": {"mean_bond_A": 2.321, "shortest_bond_A": 2.192, "coordination": 6.8, "largest_shift_A": 0.86, "mean_PBEsol_born_charge_along_a_b_c_e": [3.98, 4.15, 4.22]}, "O": {"largest_shift_A": 1.33, "mean_PBEsol_born_charge_along_a_b_c_e": [-2.62, -2.79, -2.8]}}, "framework's_bonds": {"ideal": 69, "lost": 3, "new": 6}, "cations_on_the_sites_beside_each_anion_vacancy": ["Ti Ti Ti"], "valence_edge": {"over_the_mean_potential_at_the_oxygen_cores_eV": 122.32, "elements'_shares": {"O": 0.93}}, "conduction_edge": {"over_the_mean_potential_at_the_oxygen_cores_eV": 125.32, "elements'_shares": {"Ti": 0.9, "O": 0.09}}}, "changes": {"from": "anatase TiO₂, stress-free", "1000 over the mean static permittivity": {"r²SCAN+rVV10": 12.9, "PBEsol": 13.6, "methods_agree_on_the_sign": "yes"}, "the permittivity between fields of ±1 MV/cm along the most polarisable axis": {"r²SCAN+rVV10": -25.7, "PBEsol": -28.9, "methods_agree_on_the_sign": "yes"}, "the gap, in eV": {"r²SCAN+rVV10": 0.45, "PBEsol": 0.49, "HSE06": 0.54, "dielectric-dependent hybrid": 0.7, "methods_agree_on_the_sign": "yes"}}, "r²SCAN+rVV10_structure": {"cell_A": [[7.193, 0.27, -0.888], [1.446, 5.48, 5.154], [1.031, -5.315, 5.128]], "fractional_positions": {"Ti": "0.0144 0.3563 0.6878; 0.9920 0.6757 0.3388; 0.5058 0.3413 0.6905; 0.3808 0.0960 0.4230; 0.5804 0.9707 0.9806; 0.3088 0.3779 0.0661; 0.3804 0.7254 0.7349; 0.8301 0.0627 0.3753; 0.8033 0.4008 0.0363; 0.8853 0.7706 0.7411", "Gd": "0.1138 0.0153 0.0098; 0.5005 0.6849 0.2853", "O": "0.9533 0.1807 0.5347; 0.0845 0.3009 0.9311; 0.3423 0.5082 0.8454; 0.2724 0.2567 0.6052; 0.4499 0.1705 0.9022; 0.5985 0.1774 0.5008; 0.2709 0.1867 0.2194; 0.3563 0.8773 0.4963; 0.2159 0.5611 0.2231; 0.3873 0.8235 0.0163; 0.4975 0.5474 0.5583; 0.5509 0.4251 0.1149; 0.1351 0.8320 0.7603; 0.6024 0.9657 0.2348; 0.9002 0.5751 0.8723; 0.7419 0.3288 0.7960; 0.8600 0.2069 0.1753; 0.8252 0.8375 0.5003; 0.8124 0.5897 0.2160; 0.8350 0.9504 0.9197; 0.0232 0.5550 0.5555; 0.6046 0.8107 0.7682; 0.0307 0.8963 0.2589"}}, "notes_on_the_results": {"doubts": ["The anatase cell ends in another form in the LDA than in r²SCAN+rVV10 and PBEsol, so their values are for different structures, in which some distances differ by about 1.7 Å or more, even at one volume.", "The anatase cell may be better seen as another phase, since in r²SCAN+rVV10 and PBEsol 2 of its Ti's octahedra have twisted into trigonal prisms.", "The anatase cell may be better seen as another phase, since in the LDA 4 of its Ti's octahedra have twisted into trigonal prisms.", "The anatase cell is partly rebuilt, since in r²SCAN+rVV10, PBEsol and the LDA its framework has 6 bonds that the ideal phase lacks.", "The anatase cell is at the edge of what counts as that phase, since in r²SCAN+rVV10 its bonds or its shape have changed by more than the search itself allowed.", "In PBEsol the cell is polar, so its permittivity may be a frozen ferroelectric's, and far from that at room temperature."]}, "run_times": ["a search with the learned potential PET-MAD (35 atoms): 233 s on 16 vCPUs (Intel Xeon).", "a search with the learned potential PET-MAD (35 atoms): 469 s on 32 vCPUs (AMD EPYC).", "PBEsol relaxation in VASP, 9 runs (35 atoms): 251 to 1,258 s each on 32 vCPUs (AMD EPYC, Intel Xeon).", "PBEsol forces on displaced atoms in VASP, 34 runs (35 atoms): 971 to 2,439 s each on 32 vCPUs (AMD EPYC, Intel Xeon).", "r²SCAN+rVV10 relaxation in VASP, 4 runs (35 atoms): 899 to 1,519 s each on 32 vCPUs (AMD EPYC, Intel Xeon).", "PBEsol permittivity and Born charges by perturbation theory in VASP, 3 runs (35 atoms): 1,533 to 2,281 s each on 32 vCPUs (AMD EPYC, Intel Xeon).", "r²SCAN+rVV10 forces on displaced atoms in VASP, 11 runs (35 atoms): 664 to 1,351 s each on 32 vCPUs (AMD EPYC).", "LDA relaxation in VASP, 4 runs (35 atoms): 402 to 672 s each on 32 vCPUs (AMD EPYC).", "LDA forces on displaced atoms in VASP, 12 runs (35 atoms): 577 to 1,769 s each on 32 vCPUs (AMD EPYC, Intel Xeon).", "r²SCAN+rVV10 relaxation under constant forces in VASP, 2 runs (35 atoms): 1,278 to 1,431 s each on 32 vCPUs (AMD EPYC, Intel Xeon).", "r²SCAN+rVV10 levels on a fine mesh in VASP (35 atoms): 537 s on 32 vCPUs (AMD EPYC).", "PBEsol relaxation under constant forces in VASP, 2 runs (35 atoms): 492 to 528 s each on 32 vCPUs (AMD EPYC).", "PBEsol levels on a fine mesh in VASP, 2 runs (35 atoms): 502 to 527 s each on 32 vCPUs (AMD EPYC).", "LDA permittivity and Born charges by perturbation theory in VASP (35 atoms): 1,751 s on 32 vCPUs (Intel Xeon).", "LDA relaxation under constant forces in VASP, 2 runs (35 atoms): 258 to 510 s each on 32 vCPUs (AMD EPYC, Intel Xeon).", "LDA levels on a fine mesh in VASP (35 atoms): 434 s on 32 vCPUs (AMD EPYC).", "HSE06 single point in VASP (35 atoms): 747 s on 32 vCPUs (Intel Xeon).", "dielectric-dependent hybrid single point in VASP (35 atoms): 734 s on 32 vCPUs (AMD EPYC).", "a relaxation with the learned potential PET-MAD (35 atoms): 52 s on 8 vCPUs (AMD EPYC)."]}